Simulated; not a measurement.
{"formula": "CaLaCo4B4", "space_group": "P4/mmm", "property": "electric field gradients and quadrupole couplings", "method": {"name": "r²SCAN", "program": "dft", "known_error": "In our tests on 74 crystals, 83 quadrupole couplings of various elements lay typically 10% from the measured ones, and within 25% four times in five, though small ones can be far off."}, "notes": ["The gradients are for atoms at rest. Vzz is the tensor's principal value of largest size. A coupling is the size of eQVzz/h, for the isotope's tabulated quadrupole moment Q (Stone, IAEA, INDC(NDS)-0833, 2021). A site's number counts its element's sites in the structure's order.", "The remaining notes are on the crystal's structure and ground state.", "r²SCAN puts the magnetic metals Cr, Fe and Co too low in energy beside many of their compounds, so one that has been made can seem unstable, most of all where that element is among its competing phases."], "caution": "Some of these results are doubtful; see the notes after them.", "values": {"sites": {"Ca": {"Vzz_1e21_V_per_m2": -3.62, "asymmetry": 0.0, "isotope": "43Ca", "quadrupole_coupling_size_MHz": 3.57, "highest_NQR_line_MHz": 0.766}, "La": {"Vzz_1e21_V_per_m2": -25.0, "asymmetry": 0.0, "isotope": "139La", "quadrupole_coupling_size_MHz": 125, "highest_NQR_line_MHz": 26.7}, "Co": {"Vzz_1e21_V_per_m2": 2.29, "asymmetry": 0.23, "isotope": "59Co", "quadrupole_coupling_size_MHz": 23.2, "highest_NQR_line_MHz": 4.95}, "B1": {"Vzz_1e21_V_per_m2": 0.9, "asymmetry": 0.0, "Vzz_axis": "along c", "isotope": "11B", "quadrupole_coupling_size_MHz": 0.879, "highest_NQR_line_MHz": 0.44}, "B2": {"Vzz_1e21_V_per_m2": 1.21, "asymmetry": 0.0, "Vzz_axis": "along c", "isotope": "11B", "quadrupole_coupling_size_MHz": 1.19, "highest_NQR_line_MHz": 0.593}}}, "structure": {"cell": {"a": 3.567, "c": 10.045}, "sites": [["Ca", "1a", 0, 0, 0], ["La", "1d", 0.5, 0.5, 0.5], ["Co", "4i", 0, 0.5, 0.2436], ["B", "2g", 0, 0, 0.3266], ["B", "2h", 0.5, 0.5, 0.1644]], "relaxed_in": "r²SCAN", "starting_structure": "a guess, made by putting other elements into another crystal's structure, and relaxing or resizing it with learned potentials"}, "ground_state": {"method": "r²SCAN", "program": "dft", "energy_above_hull_meV_per_atom": 3, "magnetic_order": "none"}, "notes_on_the_results": {"notes": ["By Löwdin's projections, B1's p orbital along the axis of Vzz holds 0.84 electrons, and the two across it 0.90 each on average; B2's p orbital along the axis of Vzz holds 0.82 electrons, and the two across it 0.92 each on average. These counts move charge from anions to cations, so they compare only between sites with like neighbours, and to about 0.03 electron. In our tests an imbalance of under 0.2 electron followed the gradient poorly.", "At Ca, La and Co, a coarser mesh of k-points may change the gradient by up to a quarter, or by 0.04 × 10²¹ V/m² where it is small."]}, "run_times": {"this_property": ["r²SCAN single point with electric field gradients, 2 runs (10 atoms): 11 s (1,568 k-points) and 20 s (3,072 k-points) on 16 vCPUs (AMD EPYC).", "r²SCAN single point (10 atoms, 726 k-points): 27 s on 4 vCPUs (AMD EPYC).", "Together these used 10 vCPU-minutes."]}}